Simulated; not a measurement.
{"formula": "Cu2AsO4", "space_group": "P-1", "property": "band gap", "method": {"name": "HSE06, without phonons or spin–orbit coupling", "program": "dft", "known_error": "In our tests on nine magnetic oxides of copper, HSE06's gap was always wider than the measured one, by 1.4 eV on average."}, "notes": ["Whether the gap is direct is judged in the zone of the magnetic cell, which is twice as large as the crystal's primitive cell and folds its bands.", "The remaining notes are on the crystal's structure and ground state.", "r²SCAN binds monovalent Cu in oxides too weakly against divalent Cu and the metal, by about 0.1 eV for each Cu atom in our test against measurement. So it makes Cu₂O unstable against CuO and Cu, though the real one is stable.", "r²SCAN can choose the wrong magnetic order, or give one to a crystal that really has none."], "structure": {"cell": {"a": 6.147, "b": 6.352, "c": 9.579, "alpha": 75.11, "beta": 84.92, "gamma": 78.57}, "sites": [["Cu", "2i", 0.0228, 0.1209, 0.2293], ["Cu", "2i", 0.1903, 0.338, 0.4568], ["Cu", "2i", 0.447, 0.6087, 0.8691], ["Cu", "2i", 0.444, 0.1731, 0.8498], ["As", "2i", 0.1156, 0.7008, 0.1184], ["As", "2i", 0.2916, 0.8035, 0.5002], ["O", "2i", 0.1228, 0.6446, 0.4625], ["O", "2i", 0.1439, 0.2481, 0.8183], ["O", "2i", 0.1484, 0.7034, 0.9387], ["O", "2i", 0.1852, 0.0669, 0.4043], ["O", "2i", 0.2446, 0.907, 0.1427], ["O", "2i", 0.2571, 0.45, 0.2067], ["O", "2i", 0.272, 0.7925, 0.6784], ["O", "2i", 0.4528, 0.2637, 0.5676]], "relaxed_in": "r²SCAN", "starting_structure": "a guess, made by putting other elements into another crystal's structure, and relaxing or resizing it with learned potentials"}, "values": {"band_gap_eV": 1.28, "gap_type": "indirect", "least_direct_gap_eV": 1.31, "sizes_of_the_largest_moments_within_atomic_spheres_μB": {"Cu": 0.77}}, "ground_state": {"method": "r²SCAN", "program": "dft", "energy_above_hull_meV_per_atom": 36, "band_gap_eV": 0.07, "magnetic_order": "antiferromagnetic"}, "run_times": {"this_property": ["HSE06 single point with band energies, 2 runs (56 atoms, 8 k-points, spin-polarised): 2.0 min (bands at 7 k-points) and 2.8 min (bands at 8 k-points) on 32 vCPUs (AMD EPYC)."]}}